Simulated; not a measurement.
{"formula": "TlHI2", "space_group": "P2_1/c", "property": "orbital make-up of the electronic states", "method": {"name": "r²SCAN+rVV10, with Löwdin's projections of the states", "program": "our DFT code", "known_error": "In our tests on 61 crystals, our DFT code and VASP agreed within 0.05 eV on a centre and 1 point on a share nine times in ten, but another choice of orbitals often changes a share by 10 to 60% of itself, and typically moves a centre by 0.1 eV, or by 0.3 for an early metal's d and 0.7 for a metal's p."}, "notes": ["Our DFT code projects the states on free atoms' orbitals, made orthogonal by Löwdin's method, and our own script averages over energy, so counts and shares are approximate.", "A shell's centre is the mean energy of the middle 80% of its filled states, over all its element's atoms, and its marks are the means around their 10% and 90% points. Its count includes its share of the bonds, so a formally empty shell has one too.", "Energies are from the valence-band top, and states are counted down to −12 eV, or −17 for Tl 6s, Tl 6p and I 5p. A shell may have gaps between its marks, so its centre is a mean and needn't be a level. Weight in a distant band can pull a mark far out, and the centre too.", "The shares of the highest filled and the lowest empty state are means over any states that are degenerate with them. Those within 0.3 eV can differ, since a flatter band nearby can outweigh that state.", "The rest of the states lies in shells that aren't named, such as most elements' outer s, or in no orbital, as between the atoms.", "These states are calculated without spin–orbit coupling, which would split I 5p and Tl 6p.", "The remaining notes are on the crystal's structure and ground state.", "Without spin–orbit coupling, the gap in r²SCAN+rVV10 of a halide of Tl or Pb is typically about 10% too narrow.", "With spin–orbit coupling a gap in r²SCAN+rVV10 is usually too narrow, so it needn't be nearer the real one than the gap without."], "structure": {"cell": {"a": 7.336, "b": 8.891, "c": 8.56, "beta": 101.24}, "sites": [["Tl", "4e", 0.159, 0.0604, 0.2855], ["H", "4e", 0.4099, 0.6765, 0.6416], ["I", "4e", 0.1227, 0.7576, 0.016], ["I", "4e", 0.3927, 0.0939, 0.7532]], "relaxed_in": "r²SCAN+rVV10", "starting_structure": "a calculated one from the Alexandria database"}, "values": {"filled_shells": {"Tl 6s": {"electrons_per_atom": 2.0, "centre_eV": -3.99, "lower_mark_eV": -5.3, "upper_mark_eV": -0.5}, "Tl 6p": {"electrons_per_atom": 0.9, "centre_eV": null, "lower_mark_eV": null, "upper_mark_eV": -0.9}, "H 1s": {"electrons_per_atom": 0.7, "centre_eV": -5.0, "lower_mark_eV": -5.4, "upper_mark_eV": -3.9}, "I 5p": {"electrons_per_atom": 5.2, "centre_eV": -1.63, "lower_mark_eV": -4.6, "upper_mark_eV": -0.5}}, "shares_within_0.3_eV_of_the_valence_band_top_percent": {"I 5p": 77, "Tl 6s": 20, "Tl 6p": 2, "the rest": 1}, "shares_within_0.3_eV_of_the_conduction_band_bottom_percent": {"Tl 6p": 59, "H 1s": 15, "I 5p": 12, "the rest": 14}, "shares_of_the_highest_filled_state_percent": {"I 5p": 76, "Tl 6s": 22, "Tl 6p": 1, "the rest": 1}, "shares_of_the_lowest_empty_state_percent": {"Tl 6p": 66, "H 1s": 13, "I 5p": 9, "the rest": 11}}, "ground_state": {"method": "r²SCAN+rVV10", "program": "our DFT code", "energy_above_hull_meV_per_atom": 46, "magnetic_order": "none"}, "notes_on_the_results": {"notes": ["Part of Tl 6p lies far down, among the s bands, which pull its lower mark down to −12.1 eV, and can pull its centre too, which comes out at −3.41 eV, so neither is given as a value."]}, "run_times": {"this_property": ["Our DFT code, r²SCAN+rVV10 single point with density of states (16 atoms, 36 k-points, 392-point k-mesh for the density of states): 1.8 min on 16 vCPUs (Intel Xeon)."]}}